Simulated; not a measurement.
{"formula": "Rb4MgBr6", "space_group": "R-3c", "property": "orbital make-up of the electronic states", "method": {"name": "r²SCAN+rVV10, with Löwdin's projections of the states", "program": "our DFT code", "known_error": "In our tests on 61 crystals, our DFT code and VASP agreed within 0.05 eV on a centre and 1 point on a share nine times in ten, but another choice of orbitals often changes a share by 10 to 60% of itself, and typically moves a centre by 0.1 eV, or by 0.3 for an early metal's d and 0.7 for a metal's p."}, "notes": ["Our DFT code projects the states on free atoms' orbitals, made orthogonal by Löwdin's method, and our own script averages over energy, so counts and shares are approximate.", "A shell's centre is the mean energy of the middle 80% of its filled states, over all its element's atoms, and its marks are the means around their 10% and 90% points. Its count includes its share of the bonds, so a formally empty shell has one too.", "Energies are from the valence-band top, and states are counted down to −17 eV. A shell may have gaps between its marks, so its centre is a mean and needn't be a level. Weight in a distant band can pull a mark far out, and the centre too.", "The shares of the highest filled and the lowest empty state are means over any states that are degenerate with them. Those within 0.3 eV can differ, since a flatter band nearby can outweigh that state.", "These states are calculated without spin–orbit coupling, which would split Br 4p and Rb 4p.", "The remaining notes are on the crystal's structure and ground state.", "The gap of a halide in r²SCAN+rVV10 is typically 25 to 35% too narrow, by our tests."], "caution": "Some of these results are doubtful; see the notes after them.", "values": {"filled_shells": {"Rb 4p": {"electrons_per_atom": 6.0, "centre_eV": -8.95, "lower_mark_eV": -9.0, "upper_mark_eV": -8.9}, "Br 4p": {"electrons_per_atom": 5.8, "centre_eV": -0.84, "lower_mark_eV": -1.9, "upper_mark_eV": -0.1}}, "shares_within_0.3_eV_of_the_valence_band_top_percent": {"Br 4p": 99, "the rest": 1}, "shares_within_0.3_eV_of_the_conduction_band_bottom_percent": {"Br 4p": 3, "the rest": 97}, "shares_of_the_highest_filled_state_percent": {"Br 4p": 99, "the rest": 1}, "shares_of_the_lowest_empty_state_percent": {"Br 4p": 1, "the rest": 99}}, "structure": {"cell": {"a": 12.833, "c": 16.159}, "sites": [["Rb", "6a", 0, 0, 0.25], ["Rb", "18e", 0.3724, 0, 0.25], ["Mg", "6b", 0, 0, 0], ["Br", "36f", 0.0273, 0.1852, 0.4031]], "relaxed_in": "r²SCAN+rVV10", "starting_structure": "a calculated one from the Alexandria database"}, "ground_state": {"method": "r²SCAN+rVV10", "program": "our DFT code", "energy_above_hull_meV_per_atom": 0, "magnetic_order": "none"}, "notes_on_the_results": {"notes": ["The highest energy at which Rb 4p holds most of the states is −8.80 eV, and the next band begins 5.95 eV above that.", "The rest of the states lies in shells that aren't named, such as most elements' outer s, or in no orbital, as between the atoms. At the conduction-band bottom it is so large that the named shells are a poor description. Most metals' empty p shells aren't projected on, so their neighbours' counts and shares take in part of that weight."]}, "run_times": {"this_property": ["Our DFT code, r²SCAN+rVV10 single point with density of states (22 atoms, 3×3×3 k-mesh, 6×6×6 k-mesh for the density of states): 54 s on 16 vCPUs (Intel Xeon)."]}}